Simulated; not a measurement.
{"formula": "KAcTe2", "space_group": "R-3m", "property": "refractive index and optical absorption", "method": {"name": "r²SCAN+rVV10 by independent particles, moved to HSE06's gap, without excitons, local fields, phonons or spin–orbit coupling", "program": "dft", "known_error": "In our tests on 54 crystals with direct gaps over 1.2 eV, it missed the refractive index measured below the gap by 3% on average, while Abbe numbers were about a quarter too high, and absorption near the edge was often only half the measured."}, "notes": ["The onsets share the error of HSE06's gap. In our tests on 150 semiconductors to which it gave 1 to 4 eV, HSE06 missed the measured gap by 0.3 eV on average, and was up to about 1 eV too narrow in ionic ones.", "Coordinates of k are in the reciprocal axes of the conventional cell.", "The remaining notes are on the crystal's structure and ground state.", "The gap in r²SCAN+rVV10 is typically 20 to 30% too narrow, by our tests.", "With spin–orbit coupling a gap in r²SCAN+rVV10 is usually too narrow, so it needn't be nearer the real one than the gap without."], "caution": "Some of these results are doubtful; see the notes after them.", "values": {"refractive_index_at_long_wavelengths": 2.34, "electronic_permittivity": 5.48, "refractive_index_at_589_nm": 2.54, "refractive_index_at_589_nm_by_polarisation": {"across c": 2.6, "along c": 2.42}, "birefringence_at_long_wavelengths": 0.117, "birefringence_at_589_nm": 0.175, "abbe_number": null, "onset_of_direct_absorption_at_1_per_μm_eV": 2.97, "onset_above_band_gap_eV": 0.47, "onset_of_direct_absorption_at_10_per_μm_eV": 3.07, "direct_absorption_at_589_nm_per_μm": 0, "efficiency_of_an_ideal_solar_cell_0.5_μm_thick_by_direct_absorption_percent": 4.0}, "structure": {"cell": {"a": 4.819, "c": 24.303}, "sites": [["K", "3a", 0, 0, 0], ["Ac", "3b", 0, 0, 0.5], ["Te", "6c", 0, 0, 0.2426]], "relaxed_in": "r²SCAN+rVV10", "starting_structure": "a calculated one from the Alexandria database"}, "ground_state": {"method": "r²SCAN+rVV10", "program": "dft", "energy_above_hull_meV_per_atom": 0, "magnetic_order": "none"}, "notes_on_the_results": {"notes": ["Every transition is moved up by 0.40 eV, which makes the least direct gap 2.97 eV, as in HSE06. The band gap in HSE06 is 2.51 eV, and without phonons nothing is absorbed between the two.", "The transition across r²SCAN+rVV10's least direct gap, at the zone-boundary point k = (0, 0.5, 1), is allowed: its Kane energy 2|p|²/m is 2.03 eV, as a mean over polarisations (3.0 across c and 0.00 along c). Another strong transition lies only 0.06 eV higher, and isn't counted.", "The polarisations' onsets lie close together: their spread, from where one reaches 1 per μm to where all do, is 0.04 eV.", "Up to 10 eV, the mean ε₂, smoothed by 0.1 eV, has peaks of 6.5 at 3.7 eV and 11 at 5.7 eV.", "The mean index rises by 0.2082 from 656 to 486 nm, for an Abbe number of 7.4, which doesn't count, since with phonons the crystal would absorb some of that light across its indirect gap.", "Sunlight (AM1.5G) offers 6.1 mA/cm² above the band gap of 2.51 eV, of which a film 500 nm thick on a mirror, with no reflection at its front, absorbs 2.0 by direct transitions. With only the radiative loss of a perfect absorber with that gap, a film's efficiency would be 4.0%. With so indirect a gap a real film also absorbs with a phonon's help, as silicon does, and could be far more efficient.", "Spin–orbit coupling, which is left out, narrows the least direct gap by 0.30 eV, and may move the onsets by as much. A solar cell's efficiency could be far from this one."]}, "run_times": {"this_property": ["HSE06 single point with band energies (4 atoms, 64 k-points, bands at 2 k-points): 15 s on 16 vCPUs (AMD EPYC).", "r²SCAN+rVV10 single point with independent-particle optics, 2 runs (4 atoms, 108 k-points): 15 s (1 k-point for the optics, 24 empty bands) and 2.4 min (40 empty bands, k·p interpolation between the k-points) on 4 vCPUs (AMD EPYC).", "Together these used 15 vCPU-minutes."]}}